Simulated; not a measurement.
{"material": "amorphous SiO₂/largely crystalline HfO₂ with an oxide layer of 50% Ra and 50% Yb", "family": "dipole layers between amorphous silica and largely crystalline hafnia", "design": {"dopant": "Yb", "codopant": "Ra", "share": 50}, "added_cations_1e14_per_cm2": {"Ra": 3.63, "Yb": 3.63}, "method": "Learned potentials made this structure. NEP89 quenched the two films, and PET-MAD relaxed them, and then, with every mass set to 25 u, melted the middle of the stack at 5000 K, held it at 3200 K for 4.5 ps, cooled it to 1400 K in 9 ps and then to 100 K, and relaxed it. r²SCAN in VASP at 420 eV (PAW, Γ point, dipole correction) then relaxed it for up to 12 steps, towards 0.12 eV/Å. Atoms tagged 0 stayed where the potentials put them, and those tagged 2 moved as one body. A threshold shift is the vacuum step of a blank, which is the same stack with a layer of HfO₂, less this stack's. The learned potential is poor for open 4f shells, so it melted Lu in place of Yb, and only the DFT relaxation tells the two apart. There Yb is trivalent, with its 4f electrons held in the core, so their levels are left out of the gap. Our DFT code has no PAW file of Eu, Gd or Yb with 4f in the core, so VASP calculated these cells. The undoped ones are our DFT code's.", "check_against_measurements": "This method missed its check: for six elements, differences between mean shifts were 0.32 V off, where 0.25 was allowed and predicting no change gives 0.44. That supports a large change's direction, and not its size. The other quantities are unchecked. No measured shift was compared for Ra. No measured shift was compared for Yb.", "limits": "There is no silicon channel, gate metal or fixed charge, and the layer was put at the interface by hand. The potentials have no explicit long-range electrostatics. PET-MAD's energies favour large dipoles more than r²SCAN's do, so it probably exaggerates differences between layers. The slab's free faces can set its gap. The melt's height is fixed by an assumed volume for each oxide, which the added thickness mostly repeats.", "note": "This is one small glass. Its step scatters from glass to glass by 0.6 to 1.2 V, depending on the layer, so only the mean of many is a prediction. A state's shares are of its weight inside VASP's PAW spheres, and another division would give other shares.", "zero_of_the_shifts": "The blank only adds HfO₂ to HfO₂, which should shift nothing, yet its vacuum step lies 0.26 ± 0.05 V from that of the stack with no layer, for an unknown cause. So the zero of these shifts is unsure by about that much, and those from the blank were mostly more negative than the measured ones.", "threshold_shift_of_all_cells_V": {"mean": -0.791, "standard_error": 0.085, "cells": 128, "mean_from_the_stack_with_no_layer": -0.526}, "r2SCAN": {"vacuum_step_hafnia_less_silica_eV": -0.671, "slab_gap_eV": 4.162, "highest_filled_state_shares": {"Si": 0.0, "O": 0.92, "Hf": 0.04, "Yb": 0.02, "Ra": 0.02}, "lowest_empty_state_shares": {"Si": 0.01, "O": 0.18, "Hf": 0.76, "Yb": 0.01, "Ra": 0.03}, "threshold_shift_V": 0.05, "largest_force_left_eV_per_angstrom": 0.107, "dopants": {"Ra": {"effective_coordination_number": 5.99, "oxygen_bond_angstrom": 2.762, "share_of_its_oxygens_on_Si": 0.31, "share_of_its_oxygens_on_Hf": 0.77}, "Yb": {"effective_coordination_number": 5.52, "oxygen_bond_angstrom": 2.225, "share_of_its_oxygens_on_Si": 0.5, "share_of_its_oxygens_on_Hf": 0.5}}, "Si_O_Si_bridges": 40, "oxygens_on_one_Si": 16, "O_O_bonds": 0}, "structure_from_the_learned_potentials": {"cell_angstrom": [10.5, 10.5, 30.0], "elements": "Si O O Si Si O O O O Si O O O Si O Si O Si O O O O Si O Si Si Si Si O O Si O O O Si Si Si Si O O O O Si O O O Si O O O O O O O O Si O O O O O O O O O Si O Si O Si O Si O O O Hf O O Hf O Hf Hf Hf O O Hf Hf O Hf O O O Hf O Hf O O O O O Hf Hf O O Hf O Hf O O O O O O Hf Hf O O Hf O O O O O Hf O Hf O O O Hf O Hf O O O Hf Hf O O Hf O O O O O Yb O O O O Yb Ra Ra Yb Yb O O O Ra O O Ra", "tags": "011110101110101011011100011100110011010010000101001111111101111000100001212211212121211222211211112122212211112111122122121122222212211212112121111111111111111111", "positions_angstrom": [[6.169, 8.598, 8.668], [1.508, 10.309, 11.196], [9.629, 3.118, 9.987], [0.254, 9.582, 10.451], [9.642, 6.888, 17.222], [3.147, 6.063, 6.909], [2.641, 5.868, 11.599], [7.966, 6.501, 6.165], [5.474, 8.175, 10.067], [8.1, 8.538, 12.008], [0.362, 2.998, 12.345], [3.481, 0.656, 8.328], [8.779, 7.431, 15.99], [1.668, 5.991, 7.599], [7.399, 7.11, 11.57], [1.436, 3.488, 6.3], [6.95, 9.697, 12.01], [5.518, 9.599, 12.872], [7.749, 8.847, 8.859], [6.869, 5.464, 14.979], [4.992, 1.375, 10.32], [0.998, 7.981, 11.11], [9.06, 3.06, 6.645], [9.16, 4.525, 7.29], [2.323, 1.757, 8.516], [10.056, 3.993, 11.328], [4.018, 5.18, 12.084], [1.44, 6.502, 10.66], [2.502, 4.258, 5.287], [5.231, 5.897, 5.509], [9.175, 8.223, 9.124], [8.837, 4.447, 12.355], [0.892, 1.212, 9.038], [1.892, 6.64, 9.079], [5.792, 7.303, 11.387], [0.606, 4.865, 15.712], [6.396, 6.218, 6.653], [2.655, 0.137, 12.296], [6.425, 4.864, 7.59], [9.197, 1.808, 7.679], [8.909, 5.619, 17.955], [5.918, 7.503, 7.508], [6.14, 3.351, 7.013], [2.119, 2.193, 6.964], [5.834, 2.175, 8.083], [2.918, 2.857, 9.554], [3.899, 4.96, 5.936], [5.326, 7.95, 12.834], [10.445, 3.09, 5.705], [4.702, 3.563, 6.264], [4.153, 10.024, 12.114], [2.933, 1.735, 11.969], [0.271, 5.362, 10.81], [3.697, 2.644, 15.243], [5.185, 5.876, 11.226], [3.842, 2.41, 10.806], [4.335, 3.679, 11.584], [9.592, 0.442, 10.234], [7.493, 2.953, 6.13], [4.286, 5.077, 13.667], [2.138, 0.179, 13.781], [0.068, 9.0, 8.883], [0.573, 6.309, 16.572], [9.209, 6.753, 8.497], [0.376, 6.528, 6.678], [5.028, 0.92, 8.747], [10.065, 10.47, 17.244], [9.854, 1.72, 9.161], [5.696, 10.062, 8.247], [9.309, 6.097, 7.048], [1.32, 4.409, 7.66], [2.265, 10.308, 18.801], [7.264, 10.112, 22.896], [2.843, 8.778, 18.737], [2.01, 2.377, 24.661], [5.514, 3.748, 23.186], [5.909, 2.407, 16.524], [3.435, 0.545, 19.692], [3.766, 6.332, 24.289], [2.148, 9.066, 21.214], [2.014, 3.747, 23.188], [7.116, 1.006, 15.34], [9.013, 8.998, 23.188], [8.692, 2.29, 16.393], [5.517, 5.187, 24.712], [7.349, 2.256, 20.438], [8.482, 10.078, 18.406], [7.263, 7.586, 22.704], [0.266, 6.334, 24.289], [0.261, 7.586, 22.704], [9.014, 7.628, 24.662], [5.193, 8.805, 20.867], [0.438, 8.379, 20.377], [5.516, 10.437, 24.711], [4.056, 1.725, 16.994], [10.452, 2.38, 18.885], [1.503, 4.729, 14.426], [0.826, 10.39, 19.64], [2.011, 7.627, 24.664], [8.572, 0.728, 14.068], [2.013, 8.998, 23.19], [7.266, 6.333, 24.288], [3.759, 7.586, 22.705], [7.094, 3.779, 18.964], [0.264, 1.084, 24.286], [0.264, 10.111, 22.898], [0.009, 1.698, 20.699], [5.456, 4.921, 16.935], [1.96, 2.95, 20.948], [1.677, 6.774, 20.358], [0.26, 2.335, 22.702], [4.629, 6.24, 19.548], [0.996, 3.775, 16.852], [5.39, 3.995, 14.979], [5.506, 10.194, 19.369], [9.014, 10.436, 24.712], [3.758, 2.335, 22.703], [5.22, 4.49, 18.846], [0.266, 4.862, 22.899], [2.015, 10.436, 24.712], [7.054, 0.965, 18.806], [5.511, 2.378, 24.657], [3.886, 2.998, 18.648], [3.501, 7.684, 20.493], [2.017, 5.185, 24.713], [3.764, 1.084, 24.287], [9.011, 2.378, 24.658], [3.764, 4.862, 22.898], [5.512, 7.628, 24.66], [9.014, 3.749, 23.186], [5.363, 3.675, 20.914], [7.265, 1.085, 24.285], [3.763, 10.111, 22.898], [9.081, 3.328, 21.044], [5.619, 1.126, 20.821], [5.514, 8.999, 23.188], [3.854, 2.25, 20.682], [7.26, 2.338, 22.701], [2.143, 0.783, 17.461], [0.117, 1.843, 16.933], [9.015, 5.187, 24.712], [8.812, 0.758, 20.448], [7.265, 4.864, 22.896], [9.968, 7.94, 18.478], [4.82, 10.466, 17.45], [9.203, 2.73, 13.862], [5.748, 10.223, 14.336], [9.508, 4.645, 15.225], [8.778, 8.154, 13.388], [6.907, 2.901, 14.262], [2.015, 2.717, 13.815], [0.818, 4.751, 19.257], [0.02, 9.496, 14.79], [8.485, 6.015, 13.838], [7.79, 4.157, 16.828], [6.946, 8.791, 18.804], [0.453, 1.922, 14.948], [9.126, 8.657, 21.024], [7.478, 6.702, 20.331], [9.234, 8.615, 10.82], [7.603, 10.045, 16.585], [5.977, 7.944, 16.229]]}, "structure_after_r2SCAN": {"cell_angstrom": [10.5, 10.5, 30.0], "elements": "Si O O Si Si O O O O Si O O O Si O Si O Si O O O O Si O Si Si Si Si O O Si O O O Si Si Si Si O O O O Si O O O Si O O O O O O O O Si O O O O O O O O O Si O Si O Si O Si O O O Hf O O Hf O Hf Hf Hf O O Hf Hf O Hf O O O Hf O Hf O O O O O Hf Hf O O Hf O Hf O O O O O O Hf Hf O O Hf O O O O O Hf O Hf O O O Hf O Hf O O O Hf Hf O O Hf O O O O O Yb O O O O Yb Ra Ra Yb Yb O O O Ra O O Ra", "tags": "011110101110101011011100011100110011010010000101001111111101111000100001212211212121211222211211112122212211112111122122121122222212211212112121111111111111111111", "positions_angstrom": [[6.169, 8.598, 8.668], [1.393, 10.321, 11.261], [9.588, 3.127, 9.958], [0.221, 9.579, 10.435], [9.37, 6.84, 17.146], [3.147, 6.063, 6.909], [2.582, 5.892, 11.606], [7.966, 6.501, 6.165], [5.399, 8.155, 10.012], [8.023, 8.51, 11.94], [0.256, 3.011, 12.315], [3.481, 0.656, 8.328], [8.597, 7.344, 15.841], [1.668, 5.991, 7.599], [7.344, 7.106, 11.411], [1.436, 3.488, 6.3], [6.87, 9.676, 11.898], [5.438, 9.578, 12.752], [7.749, 8.847, 8.859], [6.702, 5.371, 15.001], [4.985, 1.388, 10.32], [0.967, 7.991, 11.057], [9.06, 3.06, 6.645], [9.16, 4.525, 7.29], [2.323, 1.757, 8.516], [9.964, 4.024, 11.313], [3.946, 5.183, 12.085], [1.398, 6.502, 10.646], [2.502, 4.258, 5.287], [5.231, 5.897, 5.509], [9.172, 8.222, 9.121], [8.751, 4.489, 12.329], [0.892, 1.212, 9.038], [1.892, 6.64, 9.079], [5.734, 7.261, 11.314], [0.422, 4.808, 15.749], [6.396, 6.218, 6.653], [2.596, 0.122, 12.304], [6.425, 4.864, 7.59], [9.197, 1.808, 7.679], [8.567, 5.609, 17.877], [5.918, 7.503, 7.508], [6.14, 3.351, 7.013], [2.119, 2.193, 6.964], [5.834, 2.175, 8.083], [2.922, 2.862, 9.543], [3.899, 4.96, 5.936], [5.289, 7.921, 12.763], [10.445, 3.09, 5.705], [4.702, 3.563, 6.264], [4.05, 9.954, 12.002], [2.881, 1.709, 11.949], [0.228, 5.365, 10.777], [3.484, 2.647, 15.188], [5.112, 5.837, 11.183], [3.814, 2.399, 10.821], [4.256, 3.668, 11.625], [9.558, 0.433, 10.19], [7.493, 2.953, 6.13], [4.175, 5.104, 13.666], [2.134, 0.175, 13.806], [0.053, 9.007, 8.858], [0.34, 6.241, 16.621], [9.209, 6.753, 8.497], [0.376, 6.528, 6.678], [5.028, 0.92, 8.747], [9.786, 10.422, 17.148], [9.854, 1.72, 9.161], [5.696, 10.062, 8.247], [9.309, 6.097, 7.048], [1.32, 4.409, 7.66], [1.957, 10.211, 18.687], [6.913, 9.901, 22.788], [2.465, 8.662, 18.625], [1.659, 2.165, 24.553], [5.163, 3.537, 23.078], [5.672, 2.252, 16.408], [3.138, 0.387, 19.604], [3.415, 6.12, 24.181], [1.812, 8.925, 21.125], [1.663, 3.535, 23.08], [6.948, 0.965, 15.221], [8.662, 8.787, 23.08], [8.471, 2.248, 16.264], [5.165, 4.975, 24.604], [7.02, 2.09, 20.33], [8.175, 9.969, 18.24], [6.911, 7.375, 22.596], [-0.085, 6.122, 24.181], [-0.09, 7.374, 22.596], [8.662, 7.416, 24.554], [4.841, 8.645, 20.726], [0.104, 8.308, 20.245], [5.164, 10.225, 24.603], [3.815, 1.613, 16.874], [10.065, 2.246, 18.793], [1.377, 4.697, 14.494], [0.529, 10.305, 19.552], [1.66, 7.415, 24.556], [8.399, 0.713, 13.951], [1.662, 8.786, 23.082], [6.914, 6.122, 24.18], [3.407, 7.374, 22.597], [6.792, 3.666, 18.909], [-0.087, 0.872, 24.178], [-0.087, 9.899, 22.79], [-0.331, 1.539, 20.586], [5.219, 4.77, 16.898], [1.627, 2.784, 20.856], [1.305, 6.704, 20.197], [-0.091, 2.123, 22.594], [4.244, 6.061, 19.487], [0.746, 3.696, 16.886], [5.204, 3.916, 14.942], [5.209, 10.055, 19.247], [8.663, 10.225, 24.604], [3.406, 2.123, 22.594], [4.905, 4.342, 18.794], [-0.086, 4.651, 22.791], [1.663, 10.224, 24.604], [6.736, 0.85, 18.694], [5.16, 2.166, 24.549], [3.647, 2.816, 18.543], [3.136, 7.547, 20.358], [1.666, 4.974, 24.605], [3.413, 0.872, 24.179], [8.66, 2.166, 24.55], [3.413, 4.65, 22.79], [5.16, 7.416, 24.552], [8.663, 3.537, 23.078], [5.012, 3.505, 20.833], [6.914, 0.873, 24.177], [3.412, 9.899, 22.79], [8.739, 3.137, 20.973], [5.295, 0.98, 20.704], [5.162, 8.787, 23.079], [3.52, 2.085, 20.574], [6.908, 2.126, 22.593], [1.86, 0.72, 17.371], [-0.117, 1.778, 16.87], [8.664, 4.975, 24.604], [8.484, 0.593, 20.333], [6.914, 4.652, 22.788], [9.598, 7.947, 18.365], [4.5, 10.329, 17.35], [9.028, 2.71, 13.826], [5.596, 10.215, 14.209], [9.344, 4.591, 15.205], [8.664, 8.108, 13.319], [6.709, 2.86, 14.18], [1.836, 2.688, 13.79], [0.31, 4.641, 19.306], [-0.095, 9.476, 14.741], [8.328, 6.018, 13.922], [7.532, 4.081, 16.804], [6.63, 8.695, 18.637], [0.274, 1.882, 14.887], [8.811, 8.48, 20.96], [7.093, 6.623, 20.186], [9.214, 8.618, 10.803], [7.346, 9.97, 16.441], [5.706, 7.914, 16.056]]}, "run_times": ["melt and quench of 2 cells with the learned potential PET-MAD, 64 runs (162 atoms): 2,057 to 6,083 s each on 4 vCPUs (AMD EPYC, Intel Xeon).", "r²SCAN relaxation in VASP, 128 runs (162 atoms): 1,213 to 7,098 s each on 16 vCPUs (AMD EPYC, Intel Xeon).", "HSE06 single point in VASP, 4 runs (162 atoms): 1,849 to 2,240 s each on 16 vCPUs (AMD EPYC, Intel Xeon)."]}